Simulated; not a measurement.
{"formula": "Ba3P3O10Cl", "space_group": "Pca2_1", "property": "the gap in a hybrid made for molecules, with unscreened exchange at long range", "method": {"name": "a long-range corrected hybrid, starting from the crystal as relaxed in r²SCAN", "program": "dft", "settings": {"hybrid": "LC-wPBE"}, "run_in": "LC-ωPBE", "as_run": ["The DFT code calculated the crystal as relaxed in r²SCAN, with no atom moved, in LC-ωPBE, which has no exact exchange at short range and 100% at long range, on PBE."], "in_general": "CAM-B3LYP (Yanai et al., 2004) and LC-ωPBE (Vydrov and Scuseria, 2006) lack a crystal's screening. Spin–orbit coupling and zero-point motion are left out. Allowing for those, in our tests CAM-B3LYP's gaps were 1 to 3 eV too wide in semiconductors and main-group oxides, and LC-ωPBE's 4 to 5, reaching 5 and 7 with partly filled d shells. CAM-B3LYP was within about 1 eV in alkali halides and alkaline-earth fluorides. The DFT code gives the levels and the moments. Our own scripts find the band edges, taking levels between the k-mesh's points from a like hybrid of shorter range."}, "notes": ["The DFT code calculated the crystal as relaxed in r²SCAN, with no atom moved, in LC-ωPBE, which has no exact exchange at short range and 100% at long range, on PBE."], "structure": {"cell": {"a": 14.265, "b": 5.607, "c": 14.203}, "sites": [["Ba", "4a", 0.0582, 0.0126, 0], ["Ba", "4a", 0.1838, 0.5013, 0.4265], ["Ba", "4a", 0.2027, 0.9981, 0.7127], ["P", "4a", 0.0327, 0.4997, 0.6537], ["P", "4a", 0.0833, 0.5132, 0.8605], ["P", "4a", 0.1789, 0.4904, 0.1306], ["O", "4a", 0.0085, 0.5159, 0.9361], ["O", "4a", 0.0243, 0.5377, 0.7637], ["O", "4a", 0.0484, 0.2415, 0.6315], ["O", "4a", 0.0686, 0.4099, 0.1247], ["O", "4a", 0.0988, 0.6769, 0.6103], ["O", "4a", 0.1381, 0.2809, 0.8577], ["O", "4a", 0.1469, 0.731, 0.8652], ["O", "4a", 0.1864, 0.7347, 0.0854], ["O", "4a", 0.2096, 0.4855, 0.2322], ["O", "4a", 0.2219, 0.2904, 0.072], ["Cl", "4a", 0.1204, 0.9979, 0.3605]], "relaxed_in": "r²SCAN", "starting_structure": "a measured one from the Crystallography Open Database"}, "values": {"band_gap_by_LC-ωPBE_in_eV": 12.57}, "notes_on_the_results": {"notes": ["Band gap (LC-ωPBE): 12.57 eV, direct, at Γ. r²SCAN's own gap is 6.02 eV, and direct."]}, "run_times": {"this_calculation": ["LC-ωPBE single point (68 atoms, 4 k-points): 5.4 min on 32 vCPUs (AMD EPYC).", "The DFT code, double-range-separated hybrid single point with band energies (68 atoms, 4 k-points, bands at 6 k-points): 7.5 min on 32 vCPUs (AMD EPYC).", "Together these used 6.8 vCPU-hours."]}}